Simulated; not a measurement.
{"conductor": "RuAl (CsCl type)", "space_group": "Pm-3m (221)", "shape": "a free-standing (110) film", "atoms_in_the_bare_cut's_repeat": "Al3Ru3", "cover_on_the_upper_face": "Cl", "nominal_thickness_nm_at_r²SCAN's_lattice": 0.63, "series": ["The (110) films of RuAl (CsCl type), with Cl on the upper face", "Covers on the 0.63 nm (110) film of RuAl (CsCl type)"], "about": "The ballistic conductance counts the channels that are open along the current, with the atoms at rest. It's the most that this perfect periodic structure could pass, with ideal contacts, and isn't a resistivity: a real line conducts far less once it's longer than a mean free path, and roughness can scatter its surface's states most.", "method": "Plane-wave PAW DFT in VASP, in r²SCAN, PBEsol and RPBE, at 450 eV, with the datasets Al, Cl and Ru_pv, about 13 Å of vacuum and no dipole correction. The structure is r²SCAN's, and in PBEsol and RPBE it's scaled evenly to that method's own bulk volume, without being relaxed again. The self-consistent run, which gives the work function, has a Gaussian smearing of 0.06 eV, and k-points that span 60 Å or more. In its fixed potential we took the bands and their slopes at 1248 k-points in r²SCAN, on a mesh that is 3 times as fine near the Fermi level. Our own script then continued each level linearly across its cell of that mesh, found the chemical potential at 300 K, and averaged the number of open channels over the electrons' energies. The bulk's values are calculated likewise, along the same direction. The nominal thickness is that of a layer that holds the conductor's atoms at the bulk's mean volume for an atom. The adsorption energy is over the bare film and half of a molecule of Cl2, at 0 K and with no zero-point energy, so a negative one binds. 1 fΩ m² is 10⁻¹⁵ Ω m², and one quantum is 77.5 µS.", "structure_found_by": "It's a flat cut through the crystal. It keeps r²SCAN's bulk lattice along its plane, in the shortest repeat. PBEsol relaxed all its atoms, both as cut and from a shaken start with no symmetry. The shaken one ended no lower, to within 4 meV, so r²SCAN then relaxed the other. Longer repeats and other packings weren't searched, so it needn't be the lowest form, and a real film might reconstruct or break up. One Cl atom in each repeat was then set on the upper face at 6 places in turn, and the whole film was shaken and relaxed in PBEsol. Those ended up to 0.33 eV apart, and r²SCAN relaxed the lowest, in any symmetry that it nearly had and that cost it no energy. It did the same for the next that was over 0.02 eV higher, and this is the lower of the two. Other coverages, other orders and starts beneath the face weren't tried. The cover has one atom in each repeat of the bare film, or 7.9 per nm². It's perfectly ordered, so it changes the bands but scatters nothing. Its atoms lie 3.0 Å apart, in rows that are 4.2 Å apart and run at 0° to [001] and 90° to [1-10]. r²SCAN's relaxation has 0.1 eV of smearing, and k-points that span 40 Å or more. With those it also tried a start with parallel moments and one with mixed signs. The cell is 0.010 eV lower with moments, so it was relaxed again with them, and the other methods start from those. Each method's final run also started from larger moments, whose state is taken, with no further relaxation, if it's over 3 meV lower. Another magnetic order may be lower still.", "tests": "Our sums gave free electrons' exact conductance within 1% in one, two and three dimensions, but they can miscount at a node or a small gap, usually upwards, unless the mesh there is very fine. Several metals' bulk conductances are within about 1% of those that a second code, our DFT code, gave by another method, and CoSi's and CuAl2's within 3%. A finer mesh moved most tested bulks' by at most about 1%. In seven films, of Cu, Ru, Mo, NiAl, MoP, CoSi and NbAs, a cutoff of 600 eV, 5 Å more vacuum, denser k-points or a finer mesh for the bands moved r²SCAN's conductance by at most 1.1%, its excess energy by 0.4% and its work function by 0.03 eV (0.7%). ", "lab_check": "The conductance hasn't been checked against measurements. The work functions missed our check, on 24 clean faces of ten elements, in films of 1.5 nm or more, against Derry, Kern and Worth's recommended values (as arXiv:1902.07811 quotes them). On average r²SCAN's were 0.28 eV (5.9%) off, PBEsol's 0.20 eV (4.2%) and RPBE's 0.41 eV (8.7%), mostly too low, where our mark was 5%. Their changes between faces were 38 to 43% off, against a mark of 35%, though about 89% had the right sign.", "doubts": ["Some of these results are doubtful; see the notes after them."], "results": {"r²SCAN": {"ballistic_conductance_along": {"[001]": {"in_quanta_of_2e2_over_h_per_nm_of_width": 7.09, "per_area_of_the_cross_section_per_fOhm_m2": 0.868, "the_bulk's_per_fOhm_m2": 1.27, "over_the_bulk's": 0.685, "over_the_bare_film's": 0.85, "quanta_with_the_chemical_potential_shifted_by_eV": {"-0.2": 8.92, "-0.1": 7.94, "+0.1": 5.76, "+0.2": 5.08}, "percent_in_the_up_spin": 51, "conductivity_over_the_bulk's_if_all_states_had_one_lifetime": 0.581}, "[1-10]": {"in_quanta_of_2e2_over_h_per_nm_of_width": 3.59, "per_area_of_the_cross_section_per_fOhm_m2": 0.44, "the_bulk's_per_fOhm_m2": 1.36, "over_the_bulk's": 0.323, "over_the_bare_film's": 0.518, "quanta_with_the_chemical_potential_shifted_by_eV": {"-0.2": 5.19, "-0.1": 4.17, "+0.1": 3.3, "+0.2": 3.18}, "percent_in_the_up_spin": 49, "conductivity_over_the_bulk's_if_all_states_had_one_lifetime": 0.262}}, "density_of_states_at_the_chemical_potential_per_eV_and_atom_of_the_conductor": 0.552, "the_bulk's_density_of_states": 0.773, "mean_of_the_two_faces'_work_functions_eV": 4.74, "adsorption_energy_eV_per_atom": -2.11, "moments_in_the_atoms'_spheres_muB": {"least": -0.07, "most": 0.34, "sum": 0.3}}, "PBEsol": {"lengths_scaled_by": 0.9978, "ballistic_conductance_along": {"[001]": {"in_quanta_of_2e2_over_h_per_nm_of_width": 7.83, "per_area_of_the_cross_section_per_fOhm_m2": 0.961, "the_bulk's_per_fOhm_m2": 1.28, "over_the_bulk's": 0.75, "over_the_bare_film's": 0.89, "quanta_with_the_chemical_potential_shifted_by_eV": {"-0.2": 9.17, "-0.1": 8.03, "+0.1": 7.0, "+0.2": 6.02}, "conductivity_over_the_bulk's_if_all_states_had_one_lifetime": 0.573}, "[1-10]": {"in_quanta_of_2e2_over_h_per_nm_of_width": 4.18, "per_area_of_the_cross_section_per_fOhm_m2": 0.513, "the_bulk's_per_fOhm_m2": 1.37, "over_the_bulk's": 0.375, "over_the_bare_film's": 0.566, "quanta_with_the_chemical_potential_shifted_by_eV": {"-0.2": 5.51, "-0.1": 4.66, "+0.1": 3.69, "+0.2": 3.32}, "conductivity_over_the_bulk's_if_all_states_had_one_lifetime": 0.241}}, "density_of_states_at_the_chemical_potential_per_eV_and_atom_of_the_conductor": 0.758, "the_bulk's_density_of_states": 0.794, "mean_of_the_two_faces'_work_functions_eV": 4.7, "adsorption_energy_eV_per_atom": -2.0, "moments_in_the_atoms'_spheres_muB": "none"}, "RPBE": {"lengths_scaled_by": 1.0125, "ballistic_conductance_along": {"[001]": {"in_quanta_of_2e2_over_h_per_nm_of_width": 7.54, "per_area_of_the_cross_section_per_fOhm_m2": 0.912, "the_bulk's_per_fOhm_m2": 1.24, "over_the_bulk's": 0.735, "over_the_bare_film's": 0.876, "quanta_with_the_chemical_potential_shifted_by_eV": {"-0.2": 9.38, "-0.1": 7.87, "+0.1": 6.5, "+0.2": 5.62}, "conductivity_over_the_bulk's_if_all_states_had_one_lifetime": 0.563}, "[1-10]": {"in_quanta_of_2e2_over_h_per_nm_of_width": 4.06, "per_area_of_the_cross_section_per_fOhm_m2": 0.492, "the_bulk's_per_fOhm_m2": 1.33, "over_the_bulk's": 0.37, "over_the_bare_film's": 0.566, "quanta_with_the_chemical_potential_shifted_by_eV": {"-0.2": 5.47, "-0.1": 4.49, "+0.1": 3.62, "+0.2": 3.25}, "conductivity_over_the_bulk's_if_all_states_had_one_lifetime": 0.25}}, "density_of_states_at_the_chemical_potential_per_eV_and_atom_of_the_conductor": 0.806, "the_bulk's_density_of_states": 0.855, "mean_of_the_two_faces'_work_functions_eV": 4.57, "adsorption_energy_eV_per_atom": -1.55, "moments_in_the_atoms'_spheres_muB": "none"}}, "agreement_on_the_conductance_per_area": {"[001]": {"range_across_methods_as_percent_of_their_mean": 10, "it_is": "below the bulk's in every method"}, "[1-10]": {"range_across_methods_as_percent_of_their_mean": 15, "it_is": "below the bulk's in every method"}}, "inside_the_film": {"about": "In r²SCAN. The shares of the conductance along [001] weigh each state by its projections on the atoms' spheres, which favour d orbitals.", "layers": 3, "spacings_of_the_top_layers_in_the_bulk_and_here_A": [[2.109, 2.033], [2.109, 2.104]], "the_cover": {"atoms_per_nm2": 7.9, "height_over_the_conductor's_highest_atom_A": 1.74, "bonds_within_1.25_times_its_shortest_A": {"Al": [2.4, 2.4], "Ru": [2.73, 2.74]}, "percent_of_the_conductance": 1.6}, "percent_of_the_conductance_by_layer_from_the_top": [["AlRu", 29.4], ["AlRu", 31.8], ["AlRu", 37.2]]}, "structure_in_r²SCAN": {"repeat_A": [[2.983, 0.0, 0.0], [0.0, 4.2186, 0.0]], "currents'_directions": {"[001]": [1.0, 0.0, 0.0], "[1-10]": [0.0, 1.0, 0.0]}, "atoms_A": [["Al", 1.602, 1.923, 7.559], ["Ru", 0.111, -0.188, 7.524], ["Al", 1.602, -0.194, 9.644], ["Ru", 0.111, 1.916, 9.646], ["Al", 1.602, 1.915, 11.611], ["Ru", 0.111, -0.195, 11.745], ["Cl", 0.111, 1.903, 13.486]], "their_moments_muB": [-0.01, 0.34, 0.0, 0.05, 0.0, -0.04, 0.0]}, "notes_on_the_results": {"doubts": ["It has moments in r²SCAN, unlike the bulk in these runs. r²SCAN tends to overestimate a metal's moments, so they may be too large or spurious.", "The methods differ by over half on the largest moment, which is part of their spread.", "Cl atoms this close in their rows probably repel one another, so they bind more weakly than in a sparser cover, and their overlap may be much of the change in conductance."]}, "run_times": ["r²SCAN relaxation of a bulk crystal, in VASP (2 atoms): 20 s on 16 vCPUs (AMD EPYC).", "r²SCAN bands of a bulk crystal, in VASP (2 atoms): 431 s on 16 vCPUs (Intel Xeon).", "PBEsol relaxation of a bulk crystal, in VASP, 2 runs (2 atoms): 6 to 12 s each on 16 vCPUs (AMD EPYC, Intel Xeon).", "PBEsol bands of a bulk crystal, in VASP (2 atoms): 132 s on 16 vCPUs (Intel Xeon).", "RPBE relaxation of a bulk crystal, in VASP, 2 runs (2 atoms): 7 to 16 s each on 16 vCPUs (AMD EPYC).", "RPBE bands of a bulk crystal, in VASP (2 atoms): 176 s on 16 vCPUs (Intel Xeon).", "PBEsol relaxation of a film, in VASP, 10 runs (6 to 7 atoms): 56 to 1,157 s each on 16 vCPUs (AMD EPYC, Intel Xeon).", "r²SCAN relaxation of a film, in VASP, 5 runs (6 to 7 atoms): 304 to 544 s each on 16 vCPUs (AMD EPYC, Intel Xeon).", "r²SCAN single point of a film, in VASP, 8 runs (6 to 7 atoms): 250 to 768 s each on 16 vCPUs (AMD EPYC, Intel Xeon).", "r²SCAN bands of a film, in VASP, 2 runs (6 to 7 atoms): 3,534 to 6,155 s each on 16 vCPUs (AMD EPYC, Intel Xeon).", "r²SCAN single point of a bulk crystal, in VASP (2 atoms): 220 s on 16 vCPUs (AMD EPYC).", "PBEsol bands of a film, in VASP, 2 runs (6 to 7 atoms): 1,312 to 2,681 s each on 16 vCPUs (AMD EPYC).", "PBEsol single point of a bulk crystal, in VASP (2 atoms): 42 s on 16 vCPUs (AMD EPYC).", "RPBE bands of a film, in VASP, 2 runs (6 to 7 atoms): 1,007 to 3,223 s each on 16 vCPUs (AMD EPYC).", "RPBE single point of a bulk crystal, in VASP (2 atoms): 80 s on 16 vCPUs (AMD EPYC).", "PBEsol relaxation of a film, in VASP, which ended unfinished (7 atoms): 1,045 s on 16 vCPUs (AMD EPYC).", "r²SCAN relaxation of a molecule, in VASP, 2 runs (2 atoms): 20 to 36 s each on 16 vCPUs (Intel Xeon).", "r²SCAN single point of a molecule, in VASP (2 atoms): 18 s on 16 vCPUs (AMD EPYC).", "PBEsol single point of a film, in VASP, 2 runs (6 to 7 atoms): 82 to 255 s each on 16 vCPUs (AMD EPYC, Intel Xeon).", "PBEsol relaxation of a molecule, in VASP, 2 runs (2 atoms): 10 to 11 s each on 16 vCPUs (Intel Xeon).", "PBEsol single point of a molecule, in VASP (2 atoms): 6 s on 16 vCPUs (Intel Xeon).", "RPBE single point of a film, in VASP, 2 runs (6 to 7 atoms): 88 to 258 s each on 16 vCPUs (AMD EPYC, Intel Xeon).", "RPBE relaxation of a molecule, in VASP, 2 runs (2 atoms): 8 to 14 s each on 16 vCPUs (AMD EPYC).", "RPBE single point of a molecule, in VASP (2 atoms): 9 s on 16 vCPUs (AMD EPYC)."]}